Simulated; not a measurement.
{"formula": "Na3Ag(NO3)4", "space_group": "R32", "property": "effective masses", "method": {"name": "r²SCAN without spin–orbit coupling or phonons, as the bare bands' conductivity masses, averaged over each edge's carriers at 300 K", "program": "The DFT code and BoltzTraP2 26.3.1", "known_error": "We have no test on bands as narrow as its holes', whose masses depend strongly on the functional, and whose real carriers often hop as small polarons, while in our tests the electrons' masses of 12 semiconductors were 8% off HSE06's."}, "notes": ["A carrier's mass is the harmonic mean over directions.", "The distance to the next band is the least at one k-point, among the states within 0.1 eV of the edge.", "Coordinates of k are in the reciprocal axes of the conventional cell.", "The remaining notes are on the crystal's structure and ground state.", "r²SCAN puts Cu's and Ag's filled d levels too high, so such a compound's gap is typically 0.8 to 1.5 eV too narrow, and can close."], "caution": "Some of these results are doubtful; see the notes after them.", "values": {"electron_mass_mₑ": 2.0, "electron_masses_by_direction_mₑ": {"in the ab plane": 1.5, "along c": 5.2}, "electron_density_of_states_mass_mₑ": 2.2, "effective_density_of_conduction_states_at_300_K_per_cm3": 8.4e+19, "conduction_bottom_at": "zone-boundary point k = (0, 1, 0.5)", "distance_to_the_next_conduction_band_eV": 0.7, "hole_mass_mₑ": 5.9, "hole_masses_by_direction_mₑ": {"in the ab plane": 5.0, "along c": 9.3}, "hole_density_of_states_mass_mₑ": 13, "effective_density_of_valence_states_at_300_K_per_cm3": 1.1e+21, "valence_top_at": "near k = (0, 1, 0.27)", "distance_to_the_next_valence_band_eV": 0.0}, "structure": {"cell": {"a": 10.232, "c": 8.38}, "sites": [["Na", "9d", 0.5214, 0, 0], ["Ag", "3a", 0, 0, 0], ["N", "3b", 0, 0, 0.5], ["N", "9e", 0.478, 0, 0.5], ["O", "9e", 0.5997, 0, 0.5], ["O", "9e", 0.8778, 0, 0.5], ["O", "18f", 0.0219, 0.2109, 0.8272]], "relaxed_in": "r²SCAN", "starting_structure": "a calculated one from the Alexandria database"}, "ground_state": {"method": "r²SCAN", "program": "dft", "energy_above_hull_meV_per_atom": 9, "magnetic_order": "none"}, "notes_on_the_results": {"notes": ["HSE06 puts the valence top at zone-boundary point k = (0.5, 0.5, 0), so the holes' masses may differ from these."]}, "run_times": {"this_property": ["r²SCAN single point with band energies, 3 runs (20 atoms, 54 k-points): from 7 s (bands at 1 k-point) to 15 s (bands at 34 k-points) on 4 vCPUs (AMD EPYC), summing to 34 s.", "r²SCAN single point with band energies, 3 runs (20 atoms, 54 k-points): from 11 s (bands at 174 k-points) to 16 s (bands at 320 k-points) on 16 vCPUs (AMD EPYC), summing to 42 s.", "BoltzTraP2, band interpolation and Boltzmann transport (20 atoms, 3 bands, 207 irreducible k-points): 4 s on 4 vCPUs (AMD EPYC).", "Together these used 14 vCPU-minutes."]}}